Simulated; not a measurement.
{"formula": "CaB12C2", "space_group": "Imma", "property": "spin–orbit splittings at the band edges", "method": {"name": "r²SCAN with spin–orbit coupling", "program": "dft", "known_error": "In our tests on 11 semiconductors with no atom heavier than tellurium, r²SCAN's split-off energies were typically 5% under the measured ones (in Carrier and Wei, arXiv:cond-mat/0403409), while its gaps are usually too narrow, and its spin splittings have had only one test against measurement (Sakano et al., arXiv:1205.3005)."}, "notes": ["The bands, and so the gap, were made self-consistent with spin–orbit coupling, with no atom moved.", "The crystal has an inversion, which with time reversal keeps every level twofold, so no band's spins are split.", "Coordinates of k are in the reciprocal axes of the conventional cell.", "The remaining notes are on the crystal's structure and ground state.", "The gap in r²SCAN is typically 20 to 30% too narrow, by our tests."], "structure": {"cell": {"a": 5.6, "b": 10.02, "c": 8.032}, "sites": [["Ca", "4e", 0, 0.25, 0.1419], ["B", "8h", 0, 0.0956, 0.6779], ["B", "8h", 0, 0.1666, 0.4744], ["B", "16j", 0.1625, 0.0582, 0.3405], ["B", "16j", 0.2392, 0.0849, 0.9474], ["C", "8h", 0, 0.1614, 0.8655]], "relaxed_in": "r²SCAN", "starting_structure": "a guess, made by putting other elements into another crystal's structure, and relaxing or resizing it with learned potentials"}, "values": {"r²SCAN_gap_without_the_coupling_eV": 1.63, "r²SCAN_gap_with_the_coupling_eV": 1.63, "valence_top_at": "near k = (0.1, 1, 0)", "conduction_bottom_at": "zone-boundary point k = (0.5, 0, 0.5)", "valence_spin_splitting_meV": 0, "valence_spin_splitting_coefficient_α_eV_Å": 0, "conduction_spin_splitting_meV": 0, "conduction_spin_splitting_coefficient_α_eV_Å": 0}, "ground_state": {"method": "r²SCAN", "program": "dft", "energy_above_hull_meV_per_atom": 4, "magnetic_order": "none"}, "notes_on_the_results": {"notes": ["Without the coupling, neither edge is a threefold level that lies clear of the other bands, so no split-off energy is given."]}, "run_times": {"this_property": ["r²SCAN+SOC single point with band energies (30 atoms, 45 k-points, with a search for the band edges over many further k-points): 17 s on 16 vCPUs (AMD EPYC)."]}}